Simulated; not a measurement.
{"formula": "Y2IrPd3Ge4", "space_group": "P4mm", "property": "optical response and colour of a metal", "method": {"name": "r²SCAN", "program": "dft", "known_error": "In our tests on 21 metals, its reflectance near 633 nm missed the measured one by 4 percentage points in the median, but by 19 to 28 in copper, TiN and AuAl₂, and in an earlier test by 38 in VN."}, "notes": ["The spectrum is that of independent particles, without local fields or spin–orbit coupling. The free electrons' damping isn't calculated, but taken as 0.1 eV. The transitions between bands are smeared by 0.1 eV, and their lifetimes, which would smooth peaks and dips, are left out.", "A reflectance is a flat surface's at normal incidence, and the colour is that of its mirror reflection in daylight. They and ε are means over polarisations. The film is free-standing and has that mean ε, and the sunlight is AM1.5G. The sphere is far smaller than the wavelength, and a value for a range is a mean over photon energy. The dip is the lowest clear local minimum from 390 to 750 nm, and its place is only rough.", "The lowest plasmon is taken as the first energy at which ε₁ rises through zero with an ε₂ under 2, or under 5 if that zero is sharp. The strongest peak of energy loss can lie far higher. Over 8 eV ε₁ often grazes zero, so the plasmon can be many eV wide, and another zero could have counted. Its energy hasn't been tested against measurement."], "structure": {"cell": {"a": 4.253, "c": 10.063}, "sites": [["Y", "1a", 0, 0, 0], ["Y", "1b", 0.5, 0.5, 0.5111], ["Ir", "1a", 0, 0, 0.6327], ["Pd", "1b", 0.5, 0.5, 0.8846], ["Pd", "2c", 0.5, 0, 0.2579], ["Ge", "1a", 0, 0, 0.3944], ["Ge", "1b", 0.5, 0.5, 0.1255], ["Ge", "2c", 0.5, 0, 0.7556]], "relaxed_in": "r²SCAN", "starting_structure": "a guess, made by putting other elements into another crystal's structure, and relaxing or resizing it with learned potentials"}, "values": {"unscreened_plasma_energy_of_free_electrons_eV": 4.49, "least_unscreened_plasma_energy_over_polarisations_eV": 2.69, "polarisation_of_plasmon_and_onset": "across c", "lowest_plasmon_eV": 15.84, "interband_onset_eV": null, "reflectance_percent": {"450 nm": 37, "550 nm": 45, "633 nm": 59, "650 nm": 60}, "permittivity_at_633_nm": {"ε1": -6.4, "ε2": 11}, "dip_in_reflectance": {"wavelength_nm": 420, "reflectance_percent": 33}, "interband_ε2": {"0.5 eV": 76, "0.75 eV": 52, "1 eV": 31, "1.25 eV": 24, "1.5 eV": 18, "2 eV": 9.8, "3 eV": 8.2, "5 eV": 7.1}, "plasmonic_quality_−ε1/ε2_at_633_nm": 0.59, "colour_CIELAB": {"L*": 74, "a*": 8, "b*": 13, "C*": 15}, "sunlight_absorbed_by_an_opaque_piece_percent": 40, "daylight_through_a_10_nm_film_percent": 44, "width_of_hyperbolic_range_eV": 0.0, "absorption_of_a_small_sphere_in_water_um2_per_um3": {"400 to 700 nm": 24, "700 to 1350 nm": 6.1}, "mean_interband_ε2_from_800_to_2500_nm": 38}, "ground_state": {"method": "r²SCAN", "program": "dft", "energy_above_hull_meV_per_atom": 29, "magnetic_order": "none"}, "notes_on_the_results": {"notes": ["The free electrons' plasma energy is 4.49 eV (5.2 across c and 2.7 along c). The plasmon is given for light polarised across c, where the crystal conducts best. That polarisation's ε₁ first rises through zero at 2.41 eV, but with an ε₂ of 7.8 that is too damped to count as a plasmon. The lowest zero that is sharp, or has little loss, is the plasmon at 15.84 eV.", "Up to 8 eV, the mean ε₂ of the transitions between bands has a local peak of 9.8 at 3.3 eV. For light polarised across c, the ε₂ of the transitions between bands is already over 1 at 0.3 eV, the lowest energy that is looked at, so no onset is given. A clear window, in which it stays under 1 just above the plasmon, is looked for only where the plasmon lies under 5 eV.", "At 633 nm, depending on the polarisation, it reflects 56% across c and 64% along c, a contrast of 9 points by the unrounded values.", "Between 0.5 and 5 eV, a small sphere of it in water absorbs with its most prominent peak at 2.28 eV, where its cross-section for each volume is 29 μm² per μm³ and ε is −2.8 + 8.2i for the polarisation that absorbs most. By 5 eV that cross-section has risen further, to 52. The sphere's plasmon needs ε₁ near −3.5 and a small ε₂.", "From 6.47 eV to 7.14 eV, ε₁ is negative for one polarisation and positive for another, and that is the widest of several such stretches. But to count as hyperbolic it has to be larger in size than ε₂ in both, and no such range is 0.05 eV wide. Within that stretch it comes nearest at 6.55 eV, where ε is 0.30 + 7.4i across c and −0.28 + 6.6i along c."]}, "run_times": {"this_property": ["r²SCAN single point with independent-particle optics (10 atoms, 294 k-points, 147-point k-mesh for the optics, 162 bands, k·p interpolation between the k-points): 1.8 min on 4 vCPUs (AMD EPYC)."]}}